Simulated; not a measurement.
{"film": "amorphous InGaZnO₄ (cooled at 270 K/ps)", "defect": "an oxygen vacancy", "method": "Plane-wave PAW DFT in VASP 6.6.1, with the potentials In_d, Ga_d_GW, Zn, O and H, at 450 eV, in a periodic amorphous cell of about 72 metal atoms, made self-consistent at the one k-point (¼, ¼, ¼). Each run begins with a rough one in PBEsol, which in a charged cell gives a BRMIX warning, as it starts from neutral atoms. Every run is a single point at a structure that r²SCAN relaxed in our DFT code, in a cell that a learned potential had quenched. A defect's structure is a minimum from a search about one site. It needn't be the lowest there, nor its charge the stable one. The cell has one defect for about 100 O, and a uniform background cancels any charge. Its O are matched to the perfect film's by the least movement, which also names any vacant site, and a distance from the defect is from the nearest of that site and its H. r²SCAN and LAK are meta-GGAs, and HSE06 is a screened hybrid. A quadrupole coupling, as NMR sees it, is C_Q = eQV_zz/h, where V_zz is the largest principal value in size of the electric field gradient at the nucleus, with the atoms at rest and no spin. η is that tensor's asymmetry, from 0 to 1, and near 1 the sign of C_Q means little. Q is 2.85783 for ²H, −25.58 for ¹⁷O, 772 for ¹¹⁵In, 107 for ⁷¹Ga and 122 for ⁶⁷Zn, in mb (Pyykkö, Mol. Phys. 116, 1328, 2018), the last good to 8%. The cores are frozen, so their polarisation is left out. The atoms described are any H, any hydroxyl's O, the nearest metal to any H on metal and, where electrons are trapped, the nearby metal or pair of metals whose spheres gain most s electrons in r²SCAN. Beside an H, those must also match the metals that hold the electrons in our DFT code. If that leaves no O or no metal, the most changed one is added, which is that within 4 Å whose 1s level the defect moves most, up or down. In, Ga and Zn count as bonded to O within 2.65, 2.35 and 2.5 Å, and to H within 2.45, 2.2 and 2.25, and H to O within 1.3.", "film's_making": "The film is modelled by 8 cubic, periodic and stoichiometric cells of 168 atoms, with no surface and no hydrogen of their own. A learned potential cooled each from a melt, at 270 K/ps from 1,900 to 700 K, at no pressure. r²SCAN relaxed the cells to zero pressure, though a cube keeps a shear stress of about 1 GPa, and aged them: it put a vacancy (neutral, and +2) or a proton at each O, or a hydride beside each metal atom, relaxed, undid that and relaxed again, and kept any form that was over 0.04 eV lower with no O–O or metal–metal bond. A wider search can still find lower ones. A sputtered or ALD film isn't made so, and its structure may differ.", "known_errors": "Against PySCF's r²SCAN with all electrons in 11 small molecules, the gradients at In, Ga and Zn were on average 10 to 12% too small with the usual potentials, and 2 to 4% with semicore ones, which free the next s and p shells. With either they were about 4% too small at O, and 3% too large at H. In four cells of amorphous InGaZnO₄, semicore potentials raised In's by 10%, Ga's by 9% and Zn's by 4%. No value here is corrected for that. In five defects' cells with the usual potentials, a cutoff of 600 eV or four k-points moved an element's in r²SCAN by under 1% on average. No larger cell was tried, and no second code has repeated a film.", "lab_check": "Against seven measured couplings of Zn, Ga and O in crystalline oxides and hydroxides, r²SCAN's median miss was 20%, which misses our bar of 15%, LAK's 20% and HSE06's 18%. r²SCAN's were 20 to 26% too small at three Ga, 43% at the one Zn, and up to 17% too large at three O. With semicore potentials, which we tried afterwards, its median miss was 18%. We found none at In or H, or in a film.", "series": "Quadrupole couplings: oxygen vacancies in amorphous InGaZnO₄ (cooled at 270 K/ps)", "cell": {"name": "cell 1, site 146", "atoms_with_no_defect": "In24 Ga24 Zn24 O96", "side_Å": 13.06, "film's_density_g/cm³": 5.75}, "charge": "+2", "metals_about_the_vacant_site_in_the_perfect_film": "In2Zn2", "atoms_within_4_Å_of_the_defect_or_described_below,_by_their_numbers_in_this_cell,_xyz_in_Å": "the vacant site: 0.00 0.00 0.00; Zn 68: 1.43 -0.64 -0.06; O 149: -0.32 -1.41 -0.88; O 86: 0.76 1.08 -1.16; Zn 54: -0.86 0.23 -1.72; O 121: 0.63 -1.64 1.65; In 4: 0.41 2.48 0.29; In 7: -1.30 -2.07 0.88; O 154: -2.37 1.10 -0.85; O 150: -1.33 2.17 1.56; Ga 43: -2.72 0.99 0.95; O 136: -2.47 -0.60 1.82; O 148: 3.15 0.08 0.70; O 163: 2.26 -2.58 -0.33; O 105: 1.89 2.28 1.77; Ga 33: 2.21 1.51 -2.46; In 22: 0.61 -3.11 -1.81; O 111: -1.77 -0.40 -3.28; Zn 67: 0.75 -1.13 3.51; O 116: 3.07 -0.15 -2.23; Ga 44: 1.54 -3.26 1.33; O 165: -0.16 -3.87 0.06; O 91: 2.85 2.55 -0.99", "about_this_form": ["The film doesn't go back once this defect is undone, so its changes include a lasting rearrangement."], "nuclei": [{"nucleus": "¹⁷O of atom 86", "is": "the most changed O within 4 Å", "neighbours_(and_how_many_O_each_metal_has)": "Zn at 1.92 Å (4 O), Ga at 1.99 Å (5 O), In at 2.05 Å (4 O), Zn at 2.14 Å (5 O)", "from_the_defect_Å": 1.76, "in_the_perfect_film": "Ga at 1.90 Å (5 O), Zn at 1.98 Å (4 O), Zn at 2.05 Å (4 O), In at 2.19 Å (5 O)", "moved_from_there_Å": 1.23, "in_the_perfect_film_in_r²SCAN": {"C_Q_MHz": 2.65, "η": 0.53}, "C_Q_MHz": {"r²SCAN": -2.42, "LAK": -2.29, "HSE06": -2.6}, "η": {"r²SCAN": 0.4, "LAK": 0.48, "HSE06": 0.38}}, {"nucleus": "⁶⁷Zn of atom 67", "is": "the most changed metal within 4 Å", "neighbours": "O at 1.93, 1.94, 1.98 and 2.02 Å; nearest metal In at 2.93 Å", "from_the_defect_Å": 3.76, "in_the_perfect_film": "O at 1.92, 2.00, 2.01 and 2.15 Å; nearest metal Zn at 2.76 Å", "moved_from_there_Å": 0.75, "in_the_perfect_film_in_r²SCAN": {"C_Q_MHz": 27.4, "η": 0.62}, "C_Q_MHz": {"r²SCAN": 25.2, "LAK": 25.6, "HSE06": 25.6}, "η": {"r²SCAN": 0.26, "LAK": 0.25, "HSE06": 0.28}}], "other_atoms_within_4_Å": {"columns": "the atom (and its neighbours), its distance from the defect in Å, C_Q in MHz in the perfect film in r²SCAN, the same here in r²SCAN, LAK and HSE06, and η here in r²SCAN", "rows": ["Zn 68 (5 O) 1.57 24.7 24.1 24.6 24.1 0.62", "O 149 (In2Zn2, was In3Zn) 1.69 -3.26 -2.91 -2.86 -3.01 0.66", "Zn 54 (4 O) 1.94 -21.4 20.9 21.1 21.2 0.70", "O 121 (InGaZn2) 2.41 3.32 -1.80 -1.89 -1.76 0.15", "In 4 (4 O, was 5 O) 2.53 -172 236 233 249 0.89", "In 7 (5 O) 2.60 -232 240 236 257 0.78", "O 154 (InGaZn) 2.75 -4.29 -3.95 -3.73 -4.15 0.95", "O 150 (InGaZn2) 2.99 -2.25 -3.08 -2.89 -3.27 0.89", "Ga 43 (4 O) 3.05 13.8 12.6 12.6 13.2 0.85", "O 136 (InGaZn) 3.13 5.79 5.72 5.29 5.96 0.21", "O 148 (InGaZn2) 3.23 -1.86 -1.29 -1.28 -1.35 0.61", "O 163 (InGa2Zn) 3.44 0.96 2.69 2.57 2.74 0.34", "O 105 (In2GaZn) 3.45 2.69 2.71 2.57 2.88 0.37", "Ga 33 (5 O) 3.64 8.1 -14.8 -15.0 -15.5 0.89", "In 22 (6 O) 3.65 270 172 169 181 0.82", "O 111 (In2Zn2) 3.75 3.26 3.56 3.39 3.68 0.83", "O 116 (InGa2, was InGa2Zn) 3.80 2.63 4.07 3.82 4.27 0.28", "Ga 44 (5 O, was 4 O) 3.85 35.7 -26.0 -26.2 -27.3 0.24", "O 165 (In2GaZn, was InGaZn) 3.88 3.74 3.07 2.87 3.14 0.92", "O 91 (InGa2) 3.95 4.32 3.95 3.71 4.14 0.82"]}, "run_times": ["r²SCAN ground state, with core levels and field gradients, in VASP, 2 runs (167 to 168 atoms): 793 to 1,050 s each on 16 vCPUs (AMD EPYC).", "LAK ground state, with core levels and field gradients, in VASP (167 atoms): 1,173 s on 16 vCPUs (AMD EPYC).", "HSE06 ground state, with core levels and field gradients, in VASP (167 atoms): 4,077 s on 16 vCPUs (AMD EPYC)."]}